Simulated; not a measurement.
{"formula": "Ba2SiTe2Se2", "space_group": "P2_1/m", "property": "effective masses", "method": {"name": "r²SCAN+rVV10 without spin–orbit coupling or phonons, as the bare bands' conductivity masses, averaged over each edge's carriers at 300 K", "program": "The DFT code and BoltzTraP2 26.3.1", "known_error": "In our tests against HSE06 with spin–orbit coupling, r²SCAN's mean masses were 8% off for the electrons of 12 semiconductors and 13% off for the holes of nine, which were mostly too light."}, "notes": ["A carrier's mass is the harmonic mean over directions.", "The distance to the next band is the least at one k-point, among the states within 0.1 eV of the edge.", "Spin–orbit coupling on its heavy atoms can change the masses markedly.", "Coordinates of k are in the reciprocal axes of the conventional cell.", "The remaining notes are on the crystal's structure and ground state.", "The gap in r²SCAN+rVV10 is typically 20 to 30% too narrow, by our tests.", "With spin–orbit coupling a gap in r²SCAN+rVV10 is usually too narrow, so it needn't be nearer the real one than the gap without."], "values": {"electron_mass_mₑ": 0.74, "electron_masses_by_direction_mₑ": {"at 2° from c": 0.33, "along b": 1.2, "at 2° from the normal to the bc plane": 5.8}, "electron_density_of_states_mass_mₑ": 1.9, "effective_density_of_conduction_states_at_300_K_per_cm3": 6.4e+19, "conduction_bottom_at": "near k = (0.26, 0.03, 0.04)", "distance_to_the_next_conduction_band_eV": 0.06, "hole_mass_mₑ": 0.7, "hole_masses_by_direction_mₑ": {"along b": 0.34, "at 2° from the normal to the ab plane": 1.2, "at 2° from a": 1.8}, "hole_density_of_states_mass_mₑ": 0.83, "effective_density_of_valence_states_at_300_K_per_cm3": 1.9e+19, "valence_top_at": "Γ", "distance_to_the_next_valence_band_eV": 0.31}, "structure": {"cell": {"a": 7.318, "b": 7.169, "c": 9.363, "beta": 108.69}, "sites": [["Ba", "2e", 0.2111, 0.25, 0.0485], ["Ba", "2e", 0.2442, 0.25, 0.5628], ["Si", "2e", 0.7959, 0.25, 0.2057], ["Te", "2e", 0.6019, 0.25, 0.3835], ["Te", "2e", 0.6282, 0.25, 0.9261], ["Se", "4f", 0.0037, 0.4998, 0.7393]], "relaxed_in": "r²SCAN+rVV10", "starting_structure": "a calculated one from the Open Quantum Materials Database"}, "ground_state": {"method": "r²SCAN+rVV10", "program": "dft", "energy_above_hull_meV_per_atom": 0, "magnetic_order": "none"}, "run_times": {"this_property": ["r²SCAN+rVV10 single point with band energies, 6 runs (14 atoms, 24 k-points): from 16 s (bands at 39 k-points) to 49 s (bands at 320 k-points) on 16 vCPUs (AMD EPYC), summing to 3.3 min.", "r²SCAN+rVV10 single point with band energies (14 atoms, 24 k-points, bands at 1 k-point): 14 s on 4 vCPUs (AMD EPYC).", "BoltzTraP2, band interpolation and Boltzmann transport (14 atoms, 6 bands, 750 irreducible k-points): 22 s on 4 vCPUs (AMD EPYC).", "Together these used 56 vCPU-minutes."]}}